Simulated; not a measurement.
{"formula": "SrCa5", "space_group": "Cm", "property": "Bader charges", "method": {"name": "r²SCAN, with Bader's analysis of the density", "program": "our DFT code", "known_error": "In our tests on over 100 crystals, our DFT code's and VASP's mean charges of an element differed by 0.01 e in the median, and by about 0.3 e at most, in perchlorates, where our DFT code's match a calculation with all the electrons."}, "notes": ["A Bader charge is not an oxidation state: in a salt it's usually smaller, and in an alloy it also counts how the atoms share the space.", "Our own script averages the atoms' charges, and gives any maximum of the density on a bond between two like atoms of a non-metal or metalloid to those atoms.", "Electrons between the atoms, as in an electride, count as an atom's unless the density has a maximum there."], "caution": "Some of these results are doubtful; see the notes after them.", "structure": {"cell": {"a": 14.858, "b": 4.008, "c": 9.53, "beta": 106.02}, "sites": [["Sr", "2a", 0, 0, 0], ["Ca", "2a", 0.0526, 0, 0.6044], ["Ca", "2a", 0.3299, 0, 0.6594], ["Ca", "2a", 0.3826, 0, 0.2786], ["Ca", "2a", 0.667, 0, 0.3387], ["Ca", "2a", 0.7231, 0, 0.9374]], "relaxed_in": "r²SCAN", "starting_structure": "a calculated one from the Alexandria database"}, "values": {"mean_charges_e": {"Sr": 0.76, "Ca": null}, "mean_basin_volumes_Å3": {"Sr": 34.5, "Ca": 44.4}, "electrons_outside_the_atoms_per_formula_unit": null}, "ground_state": {"method": "r²SCAN", "program": "our DFT code", "energy_above_hull_meV_per_atom": 21, "magnetic_order": "none", "kind_of_order_is_decided_in_this_method": false}, "repeats": [{"of": "Bader's analysis", "report": ["Where the record gives no value, any figure that this repeat has for it isn't a value either.", "The program critic2 divided VASP's r²SCAN density of our DFT code's structure among the atoms by Bader's method.", "Bader charges, in e, as each element's mean: Sr +0.74.", "The density has maxima away from the nuclei, whose 0.64 electrons per formula unit belong to no atom.", "Some are so faint that a small change of the density could remove them. Ca has −0.02 e with them and about −0.15 without, so its charge is not settled."]}], "notes_on_the_results": {"notes": ["The density has maxima away from the nuclei, whose 0.84 electrons per formula unit belong to no atom.", "Some are so faint that a small change of the density could remove them. Ca has +0.02 e with them and about −0.15 without, so its charge is not settled.", "The basins leave out 6% of the cell, where the density is under 0.001 electrons per bohr³ or belongs to no atom.", "The remaining notes are on the crystal's structure and ground state.", "Another structure of this formula, one from Alexandria in space group Pmmn, lies 8 meV per atom below the crystal.", "A rougher run with a net moment of 1 μB held in the primitive cell lay 18.2 meV per atom lower, so a state with moments probably lies lower."]}, "run_times": {"this_property": ["Our DFT code, r²SCAN single point with Bader charges (6 atoms, 384 k-points): 21 s on 16 vCPUs (Intel Xeon)."]}}